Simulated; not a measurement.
{"formula": "SnGe4O9", "space_group": "C2", "property": "surface energy and band edges", "of": {"face": "(1 1 0)", "terminations": ["2 O, with Ge at 0.13 Å beneath it as cut", "O, with O at 0.12 Å and Sn at 0.44 Å beneath it as cut"]}, "method": {"name": "r²SCAN on a slab", "program": "dft"}, "notes": ["The slab's two sides differ, so its energy and stress are their means, and any pair of numbers is in the order of the terminations.", "The slab is bare and stoichiometric. A learned potential (PET-OMat) chose its cut.", "The values leave out spin–orbit coupling.", "The remaining notes are on the crystal's structure and ground state.", "The gap in r²SCAN is typically 20 to 30% too narrow, by our tests."], "caution": "Some of these results are doubtful; see the notes after them.", "values": {"mean_surface_energy_J_per_m2": null, "ionisation_energy_eV": null, "electron_affinity_eV": null}, "structure": {"cell": {"a": 7.385, "b": 11.504, "c": 4.645, "beta": 114.76}, "sites": [["Sn", "2a", 0, 0, 0], ["Ge", "2a", 0, 0.708, 0], ["Ge", "2b", 0, 0.5318, 0.5], ["Ge", "4c", 0.2198, 0.3108, 0.3185], ["O", "2a", 0, 0.2709, 0], ["O", "4c", 0.1059, 0.8385, 0.8445], ["O", "4c", 0.1307, 0.5981, 0.8642], ["O", "4c", 0.1983, 0.4434, 0.4966], ["O", "4c", 0.22, 0.7045, 0.3933]], "relaxed_in": "r²SCAN", "starting_structure": "a calculated one from the Open Quantum Materials Database", "slab": {"atoms": 42, "thickness_A": 17.4, "surface_cell": {"a": 4.65, "b": 6.84, "gamma": 76.9}}}, "ground_state": {"method": "r²SCAN", "program": "dft", "energy_above_hull_meV_per_atom": 73, "magnetic_order": "none"}, "notes_on_the_results": {"notes": ["As cut, the slab has an electric field inside, from a polar cut or from charge that passes between its sides, and it wasn't relaxed. Another termination of this face needn't have one. Such a field tilts a slab's levels, and makes its energy depend on its thickness. So its figures are unreliable, and none is given as a value.", "The cut breaks 6.5 Ge–O (1.87 to 1.96 Å) and 6.5 Sn–O (2.25 to 2.55 Å) bonds per nm², besides 3.2 Sn–O (2.77 Å) contacts, for the two new faces together."], "on_the_method": {"known_error": "None applies, since it gives no value."}}, "run_times": {"this_property": ["The learned potential PET-OMat, first guess at the structure, which DFT may not use (14 atoms): 10 s on 4 vCPUs (AMD EPYC).", "The learned potential PET-OMat, screening and relaxations of candidate slabs, 5 runs (at most 128 atoms): from 1.8 min (1 face) to 9.0 min (12 faces) on 16 vCPUs, summing to 26 min.", "r²SCAN relaxation in a fixed cell, 2 runs (8 k-points, cell with vacuum): 58 s (56 atoms, 8 steps) and 96 s (84 atoms, 9 steps) on 16 vCPUs (Intel Xeon).", "r²SCAN single point, 19 runs: from 10 s (28 atoms, 48 k-points) to 19 min (168 atoms, 32 k-points, cell with vacuum) on 16 vCPUs, summing to 43 min.", "r²SCAN single point, 5 runs: from 18 s (14 atoms, 72 k-points) to 85 s (28 atoms, 45 k-points) on 4 vCPUs (Intel Xeon), summing to 3.3 min.", "r²SCAN single point with band energies (84 atoms, 10 k-points, bands at 18 k-points, cell with vacuum): 2.1 min on 16 vCPUs (Intel Xeon).", "r²SCAN single point with band energies, 2 runs (14 atoms, bands at 1 k-point): 14 s (36 k-points) and 16 s (45 k-points) on 4 vCPUs (Intel Xeon).", "HSE06 single point with band energies (14 atoms, 36 k-points, bands at 4 k-points): 20 s on 16 vCPUs (AMD EPYC).", "HSE06 single point (56 atoms, 6 k-points, cell with vacuum): 2.3 min on 16 vCPUs (Intel Xeon).", "Together these used 21 vCPU-hours.", "These runs were for 6 cuts of its faces together."]}}